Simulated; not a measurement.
{"formula": "Fr2KTaPo4", "space_group": "I-42m", "property": "electric field gradients and quadrupole couplings", "method": {"name": "r²SCAN+rVV10", "program": "dft", "known_error": "In our tests on 74 crystals, 83 quadrupole couplings of various elements lay typically 10% from the measured ones, and within 25% four times in five, though small ones can be far off."}, "notes": ["The gradients are for atoms at rest. Vzz is the tensor's principal value of largest size. A coupling is the size of eQVzz/h, for the isotope's tabulated quadrupole moment Q (Stone, IAEA, INDC(NDS)-0833, 2021).", "Spin–orbit coupling is left out, which can move the gradients at and beside Ta and Po. In our tests it moved some heavy elements' by next to nothing, and Bi's in Bi₂Se₃ by over half.", "We haven't compared a gradient at Fr and Po with measurement, so the known error doesn't cover it.", "The remaining notes are on the crystal's structure and ground state.", "One compound that might be among its lowest competing phases, Ta₂₁Po₁₃ (structure by analogy, space group P6mm, with 136 atoms in its primitive cell), went uncalculated, so the energy above the hull may be too low.", "Nearly all the compounds of Fr and Po from which the hull is built are copies of like elements' compounds, so a missing competing phase is likelier than usual.", "Without spin–orbit coupling, the gap in r²SCAN+rVV10 of a compound of Pb, Bi or Po can be far wider than the real one, as it is in PbTe and Bi₂Te₃.", "With spin–orbit coupling a gap in r²SCAN+rVV10 is usually too narrow, so it needn't be nearer the real one than the gap without."], "structure": {"cell": {"a": 9.429, "c": 8.533}, "sites": [["Fr", "4c", 0, 0.5, 0], ["K", "2a", 0, 0, 0], ["Ta", "2b", 0, 0, 0.5], ["Po", "8i", 0.1658, 0.1658, 0.3163]], "relaxed_in": "r²SCAN+rVV10", "starting_structure": "a guess, made by putting other elements into another crystal's structure, with its cell estimated from like compounds, by learned potentials and a fit to DFT's volumes"}, "values": {"sites": {"Fr": {"Vzz_1e21_V_per_m2": -20.5, "asymmetry": 0.65}, "K": {"Vzz_1e21_V_per_m2": -2.1, "asymmetry": 0.0, "Vzz_axis": "along c", "isotope": "39K", "quadrupole_coupling_size_MHz": 3.06, "highest_NQR_line_MHz": 1.53}, "Ta": {"Vzz_1e21_V_per_m2": -0.18, "asymmetry": 0.0, "isotope": "181Ta", "quadrupole_coupling_size_MHz": 13.8, "highest_NQR_line_MHz": 2.96}, "Po": {"Vzz_1e21_V_per_m2": 8.77, "asymmetry": 0.3}}}, "ground_state": {"method": "r²SCAN+rVV10", "program": "dft", "energy_above_hull_meV_per_atom": 24, "magnetic_order": "none"}, "run_times": {"this_property": ["r²SCAN+rVV10 single point with electric field gradients (8 atoms, 5×5×5 k-mesh): 30 s on 4 vCPUs (Intel Xeon)."]}}